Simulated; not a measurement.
{"material": "amorphous C₅₈H₄₂ at 1.698 g/cm³", "family": "covalent amorphous films", "design": {"base": "C", "second": "H", "second_percent": 42, "third": null, "third_percent": 0, "fourth": null, "fourth_percent": 0, "packing": 69}, "nominal_atomic_percent": {"C": 58.0, "H": 42.0}, "method": "One cell of this glass, which learned potentials quenched from the melt and DFT then relaxed. One cell's values scatter about the glass's. Springs hindered gas molecules from forming while it was hot, and where there is Si they also hinder any O from bonding to C or H. The density is an input. So fast a quench leaves far more dangling bonds than a real film has, and the composition may really crystallise or unmix. VASP then calculated the cells in r²SCAN+rVV10 at one k-point, without spin. A cell counts as relaxed if no force is over 0.15 eV/Å. A learned potential proposes how the ions follow a strain or a field, and directions in which it slides are pinned. That can leave one cell's modulus a fifth too high. The moduli are Voigt's averages, an upper bound. Neighbours are counted within 0.4 Å of the sum of their covalent radii but not across four-membered rings, and their means are over the atoms other than hydrogen. The mean bond length averages each kind of bond's median, and leaves out bonds to hydrogen. The formation energy is from the elements' crystals and molecules, whose runs had their own cutoff and k-meshes, with no correction. The electrons' responses are plain r²SCAN's. The spectrum is of independent electrons on a finer mesh, with the empty bands raised by HSE06's shift. The index is at 633 nm, from ε∞ in a finite field, with that spectrum's dispersion. A defect's absorption can pull a cell's index below √ε∞.", "check_against_measurements": {"summary": "Against measurements on deposited films, at their measured densities, this method's mean error, and its root-mean-square error in a change, were: Young's modulus 15% high and 31% (9 cases, and 4 with no value); index 31% high and 76% (10 cases, and 7 with no value); dielectric constant κ 4% low and 23% (13 cases, and 1 with no value). Over amorphous materials of all sorts, they were 1% high and 2% for 50 bond lengths, and 1% high and 13% for 53 coordination numbers. The index did no better than predicting no change. No formation energy or thermal conductivity was compared.", "properties": {"Young's modulus": {"bar": "missed, with an error in a change of 31%, against a bar of 22% and 143% for predicting no change", "least_change_taken_as_resolved": "37%"}, "dielectric constant κ": {"bar": "missed, with an error in a change of 23%, against a bar of 15% and 40% for predicting no change", "least_change_taken_as_resolved": "27%"}, "mean bond length": {"bar": "missed, with an error in a change of 2.7% among films, against a bar of 2% and 22% for predicting no change", "least_change_taken_as_resolved": "4%"}, "mean coordination number": {"bar": "missed, with an error in a change of 13% (15% among films), against a bar of 10% and 69% for predicting no change", "least_change_taken_as_resolved": "17%"}}, "failed": {"refractive index": "an error in a change of 76%, against a bar of 3.5% and 18% for predicting no change"}}, "atoms_in_the_cell": {"C": 83, "H": 60}, "density_g_per_cm3": 1.698, "youngs_modulus_gpa": 89.413, "mean_coordination": 3.301, "mean_bond_length_angstrom": 1.446, "formation_energy_ev_per_atom": 0.144, "pressure_gpa": 2.757, "bulk_modulus_gpa": 72.995, "shear_modulus_gpa": 34.5, "hse06_gap_between_levels_at_gamma_ev": 0.283, "failures": ["It gave no response to a field. Its ε∞ was very uneven or far too large, as a level in the gap can make it, and is left out."], "structure_from_the_learned_potential": {"cubic_cell_side_angstrom": 10.112, "positions_angstrom": {"C": [[2.673, 4.303, 3.454], [2.108, 5.613, 3.43], [2.95, 3.674, 4.769], [0.326, 0.851, 9.814], [4.332, 3.318, 5.2], [1.2, 9.61, 3.942], [3.023, 5.348, 8.053], [9.715, 6.727, 8.578], [3.722, 2.484, 0.292], [8.879, 2.138, 7.362], [5.68, 9.223, 2.677], [7.235, 2.836, 0.121], [8.039, 2.939, 6.382], [8.147, 7.381, 6.632], [9.626, 4.138, 4.757], [0.692, 4.488, 9.344], [6.742, 3.93, 9.439], [3.781, 6.832, 5.075], [0.708, 9.802, 6.283], [1.934, 0.287, 6.485], [5.769, 7.094, 6.246], [4.143, 9.242, 9.417], [9.664, 9.891, 0.167], [3.039, 4.28, 8.959], [0.811, 6.936, 1.639], [0.583, 3.062, 4.773], [5.376, 4.125, 9.053], [8.301, 9.759, 2.96], [7.034, 8.452, 4.725], [9.473, 8.29, 4.636], [5.481, 9.751, 1.296], [4.674, 6.787, 0.936], [2.21, 2.357, 9.908], [6.699, 4.552, 3.35], [9.247, 8.865, 9.463], [4.671, 7.704, 4.326], [4.454, 6.511, 6.275], [9.552, 6.899, 1.013], [6.689, 5.698, 7.94], [4.96, 2.808, 2.815], [6.891, 6.79, 7.043], [9.365, 6.953, 7.264], [2.91, 3.751, 2.231], [4.697, 8.186, 3.038], [5.741, 7.588, 0.185], [0.731, 5.753, 8.695], [1.881, 3.278, 5.466], [8.291, 2.86, 0.937], [5.941, 0.317, 3.602], [8.759, 0.949, 3.575], [0.408, 9.294, 5.026], [8.75, 4.227, 5.985], [2.916, 8.977, 0.038], [1.207, 5.836, 2.347], [2.778, 8.436, 1.297], [2.368, 6.511, 4.627], [7.493, 4.912, 8.81], [4.023, 9.502, 8.051], [5.098, 0.995, 4.616], [5.761, 3.82, 2.486], [8.741, 7.397, 2.269], [4.17, 3.618, 9.485], [9.347, 7.502, 9.749], [0.686, 8.926, 2.805], [4.848, 2.288, 4.228], [8.202, 8.103, 5.407], [1.189, 1.551, 0.481], [6.985, 9.353, 3.587], [1.846, 3.756, 9.439], [4.834, 0.032, 7.077], [3.731, 2.581, 1.873], [1.861, 6.113, 7.984], [4.237, 5.682, 7.419], [5.37, 5.191, 8.072], [6.242, 0.35, 7.416], [5.852, 7.89, 5.132], [3.845, 7.579, 1.962], [4.319, 0.417, 5.8], [1.424, 8.245, 1.867], [2.459, 0.252, 4.086], [5.304, 9.005, 0.2], [2.935, 0.312, 5.507], [9.319, 8.563, 3.101]], "H": [[8.871, 0.842, 4.649], [6.279, 1.089, 2.923], [7.084, 3.182, 6.85], [0.01, 9.7, 7.094], [6.676, 9.705, 8.069], [0.746, 4.907, 2.019], [7.713, 7.627, 2.008], [4.32, 2.916, 6.212], [5.14, 5.965, 1.465], [4.232, 1.568, 10.108], [1.864, 6.025, 5.469], [7.611, 4.793, 2.812], [2.641, 4.375, 1.388], [1.18, 1.436, 1.558], [8.088, 9.919, 1.904], [9.165, 9.081, 8.406], [10.084, 5.11, 4.57], [8.027, 5.02, 5.819], [0.159, 2.145, 5.172], [6.711, 7.47, 0.655], [5.83, 7.232, 9.281], [2.015, 2.906, 6.476], [8.036, 1.741, 3.399], [4.996, 4.18, 5.178], [9.93, 2.144, 7.082], [9.276, 5.846, 0.913], [9.712, 1.271, 3.17], [1.991, 9.221, 9.642], [3.959, 6.352, 0.237], [8.564, 1.102, 7.446], [9.73, 9.737, 1.215], [0.826, 2.853, 3.728], [3.222, 9.967, 3.414], [1.877, 7.045, 7.433], [9.007, 3.931, 3.886], [5.076, 0.636, 1.296], [9.896, 4.087, 9.759], [8.817, 2.57, 8.356], [5.624, 4.226, 1.494], [9.359, 4.546, 6.83], [3.042, 9.222, 7.7], [8.553, 4.977, 8.888], [10.095, 6.582, 6.554], [6.691, 1.898, 0.035], [7.795, 2.351, 5.497], [8.811, 3.779, 1.165], [6.945, 4.002, 4.251], [0.406, 0.986, 8.744], [2.35, 1.861, 8.936], [6.304, 1.308, 7.941], [3.283, 1.632, 2.167], [9.991, 7.321, 4.692], [1.868, 7.462, 4.454], [2.284, 1.287, 3.758], [2.154, 0.709, 7.452], [6.843, 0.437, 6.515], [8.706, 6.522, 2.92], [6.254, 5.51, 3.649], [8.641, 1.971, 1.423], [3.291, 6.794, 2.475]]}}, "structure_relaxed_by_dft": {"cubic_cell_side_angstrom": 10.112, "positions_angstrom": {"C": [[2.702, 4.312, 3.465], [2.113, 5.613, 3.415], [2.942, 3.685, 4.785], [0.33, 0.835, 9.855], [4.332, 3.329, 5.209], [1.19, 9.612, 3.926], [2.999, 5.349, 8.08], [9.674, 6.701, 8.592], [3.728, 2.469, 0.299], [8.896, 2.161, 7.37], [5.644, 9.23, 2.671], [7.201, 2.814, 0.114], [8.038, 2.936, 6.382], [8.144, 7.377, 6.632], [9.604, 4.213, 4.795], [0.663, 4.452, 9.361], [6.728, 3.91, 9.425], [3.757, 6.838, 5.09], [0.701, 9.812, 6.276], [1.929, 0.296, 6.49], [5.749, 7.11, 6.268], [4.115, 9.179, 9.375], [9.663, 9.858, 0.199], [3.023, 4.284, 8.994], [0.833, 6.916, 1.592], [0.556, 3.128, 4.775], [5.361, 4.112, 9.039], [8.301, 9.749, 2.947], [7.026, 8.442, 4.714], [9.472, 8.282, 4.626], [5.413, 9.764, 1.293], [4.805, 6.78, 0.963], [2.213, 2.351, 9.935], [6.706, 4.594, 3.329], [9.243, 8.856, 9.474], [4.652, 7.724, 4.351], [4.422, 6.53, 6.303], [9.54, 6.879, 1.018], [6.683, 5.685, 7.93], [4.995, 2.815, 2.818], [6.878, 6.786, 7.048], [9.356, 7.015, 7.259], [2.987, 3.784, 2.239], [4.692, 8.184, 3.05], [5.802, 7.642, 0.174], [0.69, 5.722, 8.706], [1.861, 3.305, 5.477], [8.255, 2.824, 0.937], [5.938, 0.315, 3.6], [8.762, 0.945, 3.559], [0.401, 9.297, 5.017], [8.704, 4.259, 6.013], [2.905, 8.809, 10.087], [1.254, 5.799, 2.288], [2.798, 8.331, 1.27], [2.342, 6.53, 4.619], [7.483, 4.9, 8.804], [4.016, 9.447, 8.006], [5.097, 1.004, 4.614], [5.777, 3.841, 2.469], [8.751, 7.362, 2.289], [4.16, 3.614, 9.493], [9.32, 7.471, 9.745], [0.697, 8.913, 2.798], [4.859, 2.303, 4.233], [8.193, 8.092, 5.378], [1.197, 1.529, 0.519], [6.978, 9.354, 3.581], [1.834, 3.75, 9.488], [4.838, 0.002, 7.052], [3.757, 2.57, 1.88], [1.827, 6.1, 8.009], [4.213, 5.691, 7.446], [5.353, 5.183, 8.071], [6.255, 0.311, 7.39], [5.823, 7.921, 5.157], [3.898, 7.533, 1.954], [4.317, 0.425, 5.791], [1.429, 8.203, 1.868], [2.428, 0.317, 4.08], [5.277, 9.03, 0.18], [2.93, 0.351, 5.503], [9.322, 8.552, 3.097]], "H": [[8.889, 0.834, 4.636], [6.279, 1.09, 2.921], [7.057, 3.13, 6.83], [0.003, 9.698, 7.09], [6.703, 9.655, 8.028], [0.821, 4.863, 1.929], [7.702, 7.55, 2.057], [4.33, 2.934, 6.229], [5.356, 6.034, 1.533], [4.236, 1.555, 10.099], [1.811, 6.057, 5.455], [7.616, 4.848, 2.783], [2.832, 4.46, 1.405], [1.196, 1.415, 1.601], [8.078, 9.906, 1.887], [9.164, 9.103, 8.423], [10.066, 5.195, 4.645], [7.948, 5.02, 5.83], [0.12, 2.198, 5.139], [6.794, 7.616, 0.616], [5.892, 7.272, 9.271], [1.982, 2.911, 6.485], [8.03, 1.736, 3.393], [4.998, 4.2, 5.185], [9.945, 2.154, 7.067], [9.266, 5.824, 0.921], [9.711, 1.281, 3.145], [1.972, 8.998, 9.558], [4.135, 6.253, 0.278], [8.579, 1.126, 7.498], [9.727, 9.683, 1.246], [0.792, 2.948, 3.719], [3.202, 10.097, 3.382], [1.847, 7.04, 7.467], [8.991, 4.037, 3.909], [4.963, 0.632, 1.316], [9.861, 4.03, 9.747], [8.857, 2.632, 8.352], [5.648, 4.22, 1.464], [9.283, 4.609, 6.872], [3.07, 9.104, 7.612], [8.543, 4.973, 8.907], [0.061, 6.849, 6.558], [6.637, 1.883, 0.038], [7.837, 2.348, 5.483], [8.815, 3.725, 1.163], [6.964, 4.05, 4.234], [0.395, 0.982, 8.781], [2.344, 1.846, 8.965], [6.319, 1.267, 7.926], [3.28, 1.643, 2.201], [9.983, 7.306, 4.688], [1.859, 7.487, 4.434], [2.179, 1.35, 3.779], [2.154, 0.677, 7.477], [6.853, 0.418, 6.483], [8.761, 6.489, 2.946], [6.246, 5.55, 3.632], [8.577, 1.923, 1.427], [3.354, 6.725, 2.449]]}}, "run_times": ["melt and quenches on learned NEPs in LAMMPS, and an anneal on PET-MAD-S 1.6, 6 runs (142 to 143 atoms): 7,592 to 14,676 s each on 4 vCPUs (AMD EPYC).", "r²SCAN+rVV10 relaxation in VASP, 6 runs (142 to 143 atoms): 475 to 2,748 s each on 16 vCPUs (AMD EPYC).", "r²SCAN response to a field in VASP, 2 runs (143 atoms): 2,166 to 2,307 s each on 16 vCPUs (AMD EPYC).", "r²SCAN+rVV10 force constants in VASP, 2 runs (143 atoms): 531 to 1,433 s each on 16 vCPUs (AMD EPYC).", "r²SCAN+rVV10 elastic constants in VASP, 6 runs (142 to 143 atoms): 767 to 1,698 s each on 16 vCPUs (AMD EPYC, Intel Xeon).", "HSE06 levels in VASP, 4 runs (143 atoms): 94 to 474 s each on 16 vCPUs (AMD EPYC).", "r²SCAN optical spectrum in VASP, 4 runs (143 atoms): 269 to 478 s each on 16 vCPUs (AMD EPYC, Intel Xeon).", "r²SCAN response to a field in VASP, with no result, 2 runs: 68 to 83 s each on 16 vCPUs (AMD EPYC)."]}